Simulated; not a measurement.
{"formula": "Li3Au", "space_group": "Fm-3m", "property": "optical response and colour of a metal", "method": {"name": "r²SCAN", "program": "dft", "known_error": "In our tests on 21 metals, its reflectance near 633 nm missed the measured one by 4 percentage points in the median, but by 19 to 28 in copper, TiN and AuAl₂, and in an earlier test by 38 in VN."}, "notes": ["The spectrum is that of independent particles, without local fields or spin–orbit coupling. The free electrons' damping isn't calculated, but taken as 0.1 eV. The transitions between bands are smeared by 0.1 eV, and their lifetimes, which would smooth peaks and dips, are left out.", "A reflectance is a flat surface's at normal incidence, and the colour is that of its mirror reflection in daylight. They and ε are means over polarisations. The film is free-standing and has that mean ε, and the sunlight is AM1.5G. The sphere is far smaller than the wavelength, and a value for a range is a mean over photon energy.", "r²SCAN puts the filled d bands of Au too high, so any transitions from them begin too low, in a true metal by some tenths of an eV.", "The lowest plasmon is taken as the first energy at which ε₁ rises through zero with an ε₂ under 2, or under 5 if that zero is sharp. The strongest peak of energy loss can lie far higher."], "values": {"unscreened_plasma_energy_of_free_electrons_eV": 6.1, "lowest_plasmon_eV": 4.02, "interband_onset_eV": null, "width_of_clear_window_above_plasmon_eV": 0.0, "reflectance_percent": {"450 nm": 87, "550 nm": 89, "633 nm": 90, "650 nm": 90}, "permittivity_at_633_nm": {"ε1": -17, "ε2": 4.3}, "interband_ε2": {"0.5 eV": 22, "0.75 eV": 50, "1 eV": 57, "1.25 eV": 25, "1.5 eV": 13, "2 eV": 3.5, "3 eV": 0.88, "5 eV": 3.7}, "plasmonic_quality_−ε1/ε2_at_633_nm": 4.1, "colour_CIELAB": {"L*": 96, "a*": 0, "b*": 2, "C*": 2}, "sunlight_absorbed_by_an_opaque_piece_percent": 14, "daylight_through_a_10_nm_film_percent": 52, "absorption_of_a_small_sphere_in_water_um2_per_um3": {"400 to 700 nm": 39, "700 to 1350 nm": 1.8}, "mean_interband_ε2_from_800_to_2500_nm": 37}, "structure": {"cell": {"a": 6.257}, "sites": [["Li", "4a", 0, 0, 0], ["Li", "8c", 0.25, 0.25, 0.25], ["Au", "4b", 0.5, 0.5, 0.5]], "relaxed_in": "r²SCAN", "starting_structure": "a measured one from the Crystallography Open Database"}, "ground_state": {"method": "r²SCAN", "program": "dft", "energy_above_hull_meV_per_atom": 0, "magnetic_order": "none"}, "notes_on_the_results": {"notes": ["With the transitions between bands, the lowest plasmon lies at 4.02 eV, where the mean ε₁ rises through zero and ε₂, with the free electrons' part, is 2.0.", "Up to 8 eV, the mean ε₂ of the transitions between bands has local peaks of 78 at 0.9 eV and 4.2 at 4.7 eV. It is already over 1 at 0.3 eV, the lowest energy that is looked at, so no onset is given. But it falls under 1 higher up. Counting only energies below 5 eV, it stays there longest from 2.89 eV, and that stretch ends at 3.51 eV. It is over 1 at the plasmon, so no clear window, in which it would stay under 1, opens there.", "Between 0.5 and 5 eV, a small sphere of it in water absorbs with its most prominent peak at 3.19 eV, where its cross-section for each volume is 401 μm² per μm³ and ε is −3.4 + 0.84i. The sphere's plasmon needs ε₁ near −3.5 and a small ε₂."]}, "run_times": {"this_property": ["r²SCAN single point with independent-particle optics (4 atoms, 1,024 k-points, 20 empty bands): 12 s on 4 vCPUs (AMD EPYC)."]}}